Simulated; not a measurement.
{"material": "Al₀.₁₈₇₅Ga₀.₈₁₂₅N/In₀.₁₈₇₅Al₀.₅Ga₀.₃₁₂₅N on GaN(0001)", "family": "junctions of wurtzite nitrides and oxides", "design": {"substrate": "GaN", "face": "0001", "first": "Al0.1875Ga0.8125N", "second": "In0.1875Al0.5Ga0.3125N"}, "junction": "Al₀.₁₈₇₅Ga₀.₈₁₂₅N/In₀.₁₈₇₅Al₀.₅Ga₀.₃₁₂₅N on GaN(0001)", "substrate": "GaN", "face": "0001", "method": "VASP. Each layer is strained to the substrate's lattice and relaxed in r²SCAN+rVV10. Its band edges are HSE06's, plus the shift that spin–orbit coupling gives the valence edge in r²SCAN. A superlattice of the two, relaxed in r²SCAN, lines them up. An alloy's conduction edge is the centre of its lowest unfolded valley.", "check_against_measurements": {"summary": "Against ten measured wurtzite junctions, all with GaN or ZnO as one side, changes in the barrier for holes were worse than predicting none. That comes from ScAlN on GaN, which missed a second-hand value (Jin et al., 2020, as quoted by Lonergan et al., 2026) by 0.79 eV. Our DFT code gives the same barrier within 0.01, and the cause is unchecked. Scandium was left out of these rules after that was seen. The other nine missed by 0.07 on average, where their measured barriers average only 0.11 and none is over 0.25, so they miss the bar too. Of four barriers for electrons, two came out at about half the measured value, and one at over twice it. Larger barriers are unchecked, and the gaps weren't scored.", "properties": {"barrier for electrons": {"bar": "missed, with only four measured junctions against the six needed, which were 0.18 eV off on barriers that average 0.33", "least_change_taken_as_resolved": "0.35 eV"}, "barrier for holes": {"bar": "missed, with an error in a change of 0.25 eV, or 0.09 without one junction with scandium, where predicting no change has 0.17 and the bar is half of that", "least_change_taken_as_resolved": "0.35 eV"}}, "failed": {"barrier for holes, counting one junction with scandium, which was then left out of the family": "an error in a change of 0.25 eV, against a bar of 0.09 and 0.17 for predicting no change"}}, "limits": "The atoms are at rest and the interfaces abrupt. Each layer is taken as coherent and uniform, whether or not it could be grown so. This method's gaps are mostly too small, by up to about 0.3 eV in cubic III–V compounds, 0.5 in cubic II–VI ones and 0.9 in ZnO, so it can close a narrow gap that is really open. On this polar face the layers' polarisation gives them fields. The barriers are the steps at the interfaces, without those. An alloy's small cell can split its top valence bands without any strain, which lifts its valence edge. The small cell also mixes the valleys, so the conduction edge can lie 0.3 eV above the cell's lowest level, and is then uncertain by about 0.1. The line-up is the mean over two cuts of the alloy's cell, of which the first is shown.", "definition": "A barrier is the step in energy that a carrier meets in passing from the first layer into the second, as the mean of the superlattice's two interfaces. For electrons it is the second layer's conduction edge less the first's, and for holes the first layer's valence edge less the second's.", "barriers_eV": {"HSE06": {"electrons": -0.186, "holes": -0.019}, "HSE06 with spin–orbit coupling": {"electrons": -0.186, "holes": -0.017}}, "alignment_as_calculated": "of type I, with both carriers in the second layer, though its smaller barrier is near enough to zero for the method's error to change the type", "fields_along_0001_in_the_superlattices_layers_MV_per_cm": [0.2, -0.8], "first_layer": {"material": "Al0.1875Ga0.8125N", "cell": "one special quasirandom structure of 32 atoms", "unstrained_a_by_Vegards_law_A": 3.167, "mean_strain_in_plane_percent": 0.47, "strain_along_growth_axis_percent": -0.15, "mean_tensile_stress_in_plane_GPa": 2.3, "mean_bond_lengths_A": {"Al–N": 1.901, "Ga–N": 1.951}, "band_gap_eV": {"HSE06": 3.575, "HSE06 with spin–orbit coupling": 3.572}, "HSE06_valleys_above_conduction_edge_eV": {"Γ": [0.0], "U": [1.95, 1.97, 1.95], "K": [2.77], "M": [2.78, 2.81, 2.78]}, "r2SCAN_splitting_of_top_two_valence_bands_by_strain_and_the_cells_low_symmetry_eV": 0.005, "structure_before_relaxing": {"cell_A": [[6.364, 0.0, 0.0], [-3.182, 5.511, 0.0], [0.0, 0.0, 10.255]], "symbols": ["Al", "N", "Ga", "N", "Ga", "N", "Ga", "N", "Ga", "N", "Ga", "N", "Ga", "N", "Ga", "N", "Al", "N", "Ga", "N", "Ga", "N", "Ga", "N", "Ga", "N", "Al", "N", "Ga", "N", "Ga", "N"], "positions_A": [[0.0, 1.837, 1.282], [0.0, 1.837, 3.205], [1.591, 0.919, 3.846], [1.591, 0.919, 0.641], [0.0, 1.837, 6.409], [0.0, 1.837, 8.332], [1.591, 0.919, 8.973], [1.591, 0.919, 5.768], [-1.591, 4.593, 1.282], [-1.591, 4.593, 3.205], [0.0, 3.674, 3.846], [0.0, 3.674, 0.641], [-1.591, 4.593, 6.409], [-1.591, 4.593, 8.332], [0.0, 3.674, 8.973], [0.0, 3.674, 5.768], [3.182, 1.837, 1.282], [3.182, 1.837, 3.205], [4.773, 0.919, 3.846], [4.773, 0.919, 0.641], [3.182, 1.837, 6.409], [3.182, 1.837, 8.332], [4.773, 0.919, 8.973], [4.773, 0.919, 5.768], [1.591, 4.593, 1.282], [1.591, 4.593, 3.205], [3.182, 3.674, 3.846], [3.182, 3.674, 0.641], [1.591, 4.593, 6.409], [1.591, 4.593, 8.332], [3.182, 3.674, 8.973], [3.182, 3.674, 5.768]]}, "structure_after_relaxing": {"cell_A": [[6.364, 0.0, 0.0], [-3.182, 5.511, 0.0], [0.0, 0.0, 10.269]], "symbols": ["Al", "N", "Ga", "N", "Ga", "N", "Ga", "N", "Ga", "N", "Ga", "N", "Ga", "N", "Ga", "N", "Al", "N", "Ga", "N", "Ga", "N", "Ga", "N", "Ga", "N", "Al", "N", "Ga", "N", "Ga", "N"], "positions_A": [[-0.0, 1.835, 1.272], [-0.0, 1.837, 3.161], [1.592, 0.925, 3.822], [1.594, 0.958, 0.695], [0.0, 1.835, 6.41], [-0.0, 1.834, 8.36], [1.593, 0.921, 8.998], [1.591, 0.921, 5.773], [-1.593, 4.591, 1.283], [-1.626, 4.573, 3.236], [-0.0, 3.668, 3.833], [0.0, 3.636, 0.672], [-1.598, 4.591, 6.399], [-1.593, 4.596, 8.357], [-0.0, 3.674, 8.986], [0.0, 3.672, 5.783], [3.182, 1.838, 1.283], [3.182, 1.879, 3.182], [4.772, 0.925, 3.822], [4.77, 0.958, 0.695], [3.182, 1.842, 6.401], [3.182, 1.837, 8.351], [4.771, 0.921, 8.998], [4.773, 0.921, 5.773], [1.593, 4.591, 1.283], [1.626, 4.573, 3.236], [3.182, 3.668, 3.828], [3.182, 3.633, 0.667], [1.598, 4.591, 6.399], [1.593, 4.596, 8.357], [3.182, 3.672, 8.988], [3.182, 3.671, 5.726]]}}, "second_layer": {"material": "In0.1875Al0.5Ga0.3125N", "cell": "one special quasirandom structure of 32 atoms", "unstrained_a_by_Vegards_law_A": 3.209, "mean_strain_in_plane_percent": -0.84, "strain_along_growth_axis_percent": 0.8, "mean_tensile_stress_in_plane_GPa": -3.3, "mean_bond_lengths_A": {"Al–N": 1.904, "Ga–N": 1.951, "In–N": 2.094}, "band_gap_eV": {"HSE06": 3.371, "HSE06 with spin–orbit coupling": 3.369}, "HSE06_valleys_above_conduction_edge_eV": {"Γ": [0.0], "U": [1.97, 1.9, 1.91], "K": [2.52], "M": [2.86, 2.9, 2.83]}, "r2SCAN_splitting_of_top_two_valence_bands_by_strain_and_the_cells_low_symmetry_eV": 0.08, "structure_before_relaxing": {"cell_A": [[6.364, 0.0, 0.0], [-3.182, 5.511, 0.0], [0.0, 0.0, 10.403]], "symbols": ["Al", "N", "Ga", "N", "Al", "N", "Ga", "N", "Al", "N", "In", "N", "Al", "N", "Ga", "N", "Al", "N", "Al", "N", "Ga", "N", "In", "N", "Al", "N", "Al", "N", "In", "N", "Ga", "N"], "positions_A": [[0.0, 1.837, 1.3], [0.0, 1.837, 3.251], [1.591, 0.919, 3.901], [1.591, 0.919, 0.65], [0.0, 1.837, 6.502], [0.0, 1.837, 8.452], [1.591, 0.919, 9.102], [1.591, 0.919, 5.851], [-1.591, 4.593, 1.3], [-1.591, 4.593, 3.251], [0.0, 3.674, 3.901], [0.0, 3.674, 0.65], [-1.591, 4.593, 6.502], [-1.591, 4.593, 8.452], [0.0, 3.674, 9.102], [0.0, 3.674, 5.851], [3.182, 1.837, 1.3], [3.182, 1.837, 3.251], [4.773, 0.919, 3.901], [4.773, 0.919, 0.65], [3.182, 1.837, 6.502], [3.182, 1.837, 8.452], [4.773, 0.919, 9.102], [4.773, 0.919, 5.851], [1.591, 4.593, 1.3], [1.591, 4.593, 3.251], [3.182, 3.674, 3.901], [3.182, 3.674, 0.65], [1.591, 4.593, 6.502], [1.591, 4.593, 8.452], [3.182, 3.674, 9.102], [3.182, 3.674, 5.851]]}, "structure_after_relaxing": {"cell_A": [[6.364, 0.0, 0.0], [-3.182, 5.511, 0.0], [0.0, 0.0, 10.433]], "symbols": ["Al", "N", "Ga", "N", "Al", "N", "Ga", "N", "Al", "N", "In", "N", "Al", "N", "Ga", "N", "Al", "N", "Al", "N", "Ga", "N", "In", "N", "Al", "N", "Al", "N", "In", "N", "Ga", "N"], "positions_A": [[0.015, 1.816, 1.326], [-0.008, 1.712, 3.185], [1.581, 0.901, 3.899], [1.599, 0.923, 0.677], [0.003, 1.837, 6.496], [0.082, 1.878, 8.387], [1.587, 0.929, 9.116], [1.556, 0.888, 5.883], [-1.606, 4.601, 1.273], [-1.717, 4.639, 3.14], [-0.025, 3.674, 3.896], [-0.007, 3.658, 0.743], [-1.604, 4.588, 6.532], [-1.61, 4.589, 8.463], [-0.021, 3.649, 9.17], [-0.124, 3.615, 6.001], [3.165, 1.835, 1.362], [3.199, 1.854, 3.265], [4.79, 0.926, 3.835], [4.761, 0.922, 0.884], [3.19, 1.859, 6.426], [3.082, 1.902, 8.384], [4.755, 0.964, 9.207], [4.822, 1.049, 5.746], [1.607, 4.581, 1.33], [1.712, 4.65, 3.227], [3.203, 3.683, 3.843], [3.187, 3.649, 0.724], [1.631, 4.603, 6.528], [1.588, 4.491, 8.629], [3.187, 3.653, 9.189], [3.33, 3.661, 5.733]]}}, "superlattice_before_relaxing": {"cell_A": [[6.364, 0.0, 0.0], [-3.182, 5.511, 0.0], [0.0, 0.0, 31.053]], "symbols": ["Al", "N", "Ga", "N", "Ga", "N", "Ga", "N", "Ga", "N", "Ga", "N", "Ga", "N", "Ga", "N", "Al", "N", "Ga", "N", "Ga", "N", "Ga", "N", "Ga", "N", "Al", "N", "Ga", "N", "Ga", "N", "Al", "N", "Ga", "N", "Ga", "N", "Ga", "N", "Al", "N", "Ga", "N", "Ga", "N", "Al", "N", "Al", "N", "Ga", "N", "Al", "N", "Ga", "N", "Al", "N", "In", "N", "Al", "N", "Ga", "N", "Al", "N", "Al", "N", "Ga", "N", "In", "N", "Al", "N", "Al", "N", "In", "N", "Ga", "N", "Al", "N", "Ga", "N", "Al", "N", "In", "N", "Al", "N", "Al", "N", "Al", "N", "Al", "N"], "positions_A": [[-0.0, 1.835, 1.272], [-0.0, 1.837, 3.161], [1.592, 0.925, 3.822], [1.594, 0.958, 0.695], [0.0, 1.835, 6.41], [-0.0, 1.834, 8.36], [1.593, 0.921, 8.998], [1.591, 0.921, 5.773], [-1.593, 4.591, 1.283], [-1.626, 4.573, 3.236], [-0.0, 3.668, 3.833], [0.0, 3.636, 0.672], [-1.598, 4.591, 6.399], [-1.593, 4.596, 8.357], [-0.0, 3.674, 8.986], [-0.0, 3.672, 5.783], [3.182, 1.838, 1.283], [3.182, 1.879, 3.182], [4.772, 0.925, 3.822], [4.77, 0.958, 0.695], [3.182, 1.842, 6.401], [3.182, 1.837, 8.351], [4.771, 0.921, 8.998], [4.773, 0.921, 5.773], [1.593, 4.591, 1.283], [1.626, 4.573, 3.236], [3.182, 3.668, 3.828], [3.182, 3.633, 0.667], [1.598, 4.591, 6.399], [1.593, 4.596, 8.357], [3.182, 3.672, 8.988], [3.182, 3.671, 5.726], [-0.0, 1.835, 11.54], [-0.0, 1.837, 13.43], [1.592, 0.925, 14.09], [1.594, 0.958, 10.963], [-1.593, 4.591, 11.552], [-1.626, 4.573, 13.505], [-0.0, 3.668, 14.102], [0.0, 3.636, 10.941], [3.182, 1.838, 11.552], [3.182, 1.879, 13.45], [4.772, 0.925, 14.09], [4.77, 0.958, 10.963], [1.593, 4.591, 11.552], [1.626, 4.573, 13.505], [3.182, 3.668, 14.097], [3.182, 3.633, 10.936], [0.015, 1.816, 16.729], [-0.008, 1.712, 18.589], [1.581, 0.901, 19.302], [1.599, 0.923, 16.08], [0.003, 1.837, 21.899], [0.082, 1.878, 23.79], [1.587, 0.929, 24.52], [1.556, 0.888, 21.286], [-1.606, 4.601, 16.676], [-1.717, 4.639, 18.543], [-0.025, 3.674, 19.3], [-0.007, 3.658, 16.146], [-1.604, 4.588, 21.935], [-1.61, 4.589, 23.867], [-0.021, 3.649, 24.573], [-0.124, 3.615, 21.404], [3.165, 1.835, 16.765], [3.199, 1.854, 18.668], [4.79, 0.926, 19.238], [4.761, 0.922, 16.287], [3.19, 1.859, 21.829], [3.082, 1.902, 23.787], [4.755, 0.964, 24.61], [4.822, 1.049, 21.149], [1.607, 4.581, 16.733], [1.712, 4.65, 18.63], [3.203, 3.683, 19.246], [3.187, 3.649, 16.127], [1.631, 4.603, 21.931], [1.588, 4.491, 24.032], [3.187, 3.653, 24.592], [3.33, 3.661, 21.136], [0.015, 1.816, 27.162], [-0.008, 1.712, 29.022], [1.581, 0.901, 29.735], [1.599, 0.923, 26.513], [-1.606, 4.601, 27.109], [-1.717, 4.639, 28.976], [-0.025, 3.674, 29.733], [-0.007, 3.658, 26.579], [3.165, 1.835, 27.198], [3.199, 1.854, 29.102], [4.79, 0.926, 29.671], [4.761, 0.922, 26.72], [1.607, 4.581, 27.167], [1.712, 4.65, 29.063], [3.203, 3.683, 29.679], [3.187, 3.649, 26.56]]}, "superlattice_after_relaxing": {"cell_A": [[6.364, 0.0, 0.0], [-3.182, 5.511, 0.0], [0.0, 0.0, 31.053]], "symbols": ["Al", "N", "Ga", "N", "Ga", "N", "Ga", "N", "Ga", "N", "Ga", "N", "Ga", "N", "Ga", "N", "Al", "N", "Ga", "N", "Ga", "N", "Ga", "N", "Ga", "N", "Al", "N", "Ga", "N", "Ga", "N", "Al", "N", "Ga", "N", "Ga", "N", "Ga", "N", "Al", "N", "Ga", "N", "Ga", "N", "Al", "N", "Al", "N", "Ga", "N", "Al", "N", "Ga", "N", "Al", "N", "In", "N", "Al", "N", "Ga", "N", "Al", "N", "Al", "N", "Ga", "N", "In", "N", "Al", "N", "Al", "N", "In", "N", "Ga", "N", "Al", "N", "Ga", "N", "Al", "N", "In", "N", "Al", "N", "Al", "N", "Al", "N", "Al", "N"], "positions_A": [[-0.007, 1.806, 1.272], [-0.002, 1.81, 3.162], [1.599, 0.918, 3.819], [1.591, 0.946, 0.662], [0.003, 1.828, 6.419], [0.003, 1.83, 8.379], [1.595, 0.916, 9.03], [1.596, 0.914, 5.778], [-1.616, 4.586, 1.292], [-1.635, 4.565, 3.242], [0.003, 3.655, 3.812], [-0.001, 3.627, 0.803], [-1.593, 4.583, 6.406], [-1.59, 4.591, 8.375], [0.002, 3.669, 9.015], [0.003, 3.663, 5.778], [3.192, 1.834, 1.224], [3.188, 1.873, 3.145], [4.769, 0.915, 3.826], [4.776, 0.947, 0.586], [3.184, 1.833, 6.42], [3.185, 1.831, 8.377], [4.776, 0.916, 9.029], [4.773, 0.913, 5.782], [1.618, 4.595, 1.274], [1.639, 4.567, 3.231], [3.183, 3.654, 3.834], [3.185, 3.629, 0.565], [1.598, 4.582, 6.409], [1.595, 4.591, 8.377], [3.185, 3.669, 9.017], [3.183, 3.659, 5.735], [0.003, 1.837, 11.588], [0.003, 1.844, 13.485], [1.602, 0.934, 14.146], [1.596, 0.957, 11.003], [-1.589, 4.59, 11.602], [-1.62, 4.575, 13.564], [0.008, 3.673, 14.176], [0.003, 3.636, 10.978], [3.187, 1.84, 11.59], [3.187, 1.885, 13.49], [4.771, 0.931, 14.15], [4.776, 0.958, 11.001], [1.597, 4.591, 11.598], [1.629, 4.576, 13.558], [3.183, 3.668, 14.156], [3.186, 3.635, 10.973], [0.005, 1.824, 16.676], [-0.027, 1.719, 18.543], [1.578, 0.915, 19.247], [1.603, 0.936, 16.104], [-0.001, 1.845, 21.877], [0.079, 1.883, 23.776], [1.581, 0.93, 24.515], [1.55, 0.897, 21.25], [-1.61, 4.61, 16.653], [-1.719, 4.642, 18.52], [-0.017, 3.682, 19.258], [0.009, 3.681, 16.154], [-1.61, 4.594, 21.902], [-1.615, 4.594, 23.848], [-0.029, 3.653, 24.567], [-0.128, 3.621, 21.373], [3.185, 1.85, 16.697], [3.211, 1.864, 18.616], [4.786, 0.938, 19.222], [4.768, 0.93, 16.111], [3.18, 1.864, 21.81], [3.076, 1.904, 23.777], [4.752, 0.97, 24.601], [4.816, 1.055, 21.134], [1.619, 4.61, 16.689], [1.716, 4.674, 18.59], [3.2, 3.692, 19.212], [3.18, 3.67, 16.06], [1.623, 4.607, 21.919], [1.581, 4.495, 24.025], [3.184, 3.657, 24.582], [3.319, 3.666, 21.11], [0.006, 1.813, 27.172], [-0.021, 1.705, 29.041], [1.584, 0.906, 29.739], [1.593, 0.92, 26.524], [-1.614, 4.597, 27.127], [-1.724, 4.627, 29.012], [-0.008, 3.673, 29.74], [-0.015, 3.657, 26.585], [3.166, 1.835, 27.2], [3.206, 1.851, 29.11], [4.783, 0.904, 29.696], [4.757, 0.921, 26.714], [1.604, 4.581, 27.159], [1.712, 4.647, 29.05], [3.179, 3.677, 29.703], [3.185, 3.648, 26.558]]}, "run_times": ["r²SCAN+rVV10 relaxation of a strained layer in VASP, 2 runs (32 atoms): 1,036 to 2,095 s each on 16 vCPUs (AMD EPYC, Intel Xeon).", "r²SCAN and HSE06 levels of a strained layer in VASP, 2 runs (32 atoms): 1,889 to 2,452 s each on 16 vCPUs (AMD EPYC).", "r²SCAN levels of a strained layer, without and with spin–orbit coupling, in VASP, 2 runs (32 atoms): 551 to 968 s each on 16 vCPUs (AMD EPYC, Intel Xeon).", "r²SCAN relaxation of the superlattice in VASP, 2 runs (96 atoms): 1,599 to 3,104 s each on 60 vCPUs (AMD EPYC)."]}